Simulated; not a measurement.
{"fragment": "CH3C(CH2)C(CH3)CH3", "formula": "C6H11", "face": "RuAl(100)", "about": "Part of a network of reactions for the thermal atomic layer deposition of RuAl on itself. The slab was cut from the crystal at rev-vdW-DF2's lattice (a = 2.993 Å), and is 8.8 Å thick, with its lowest 57% of atoms held and Al outermost. In rev-vdW-DF2 it had the lowest surface energy of 8 endings of 5 low-index faces that aren't polar, each in its smallest cell, at chemical potentials midway between those of the film's equilibria with its two neighbouring solids. In rev-vdW-DF2's tests of this slab with Cl, CO and an adatom, a finer k-mesh than the energies' moved an energy of adsorption by up to 0.02 eV (0.9%), a wider cell (where the site was the same) by 0.02 eV (0.9%), and more held layers by 0.02 eV (1.2%), where the percentages are of those energies' mean size.", "method": "Plane-wave PAW DFT. rev-vdW-DF2 made the structures and vibrations, from starts that learned potentials proposed, and r²SCAN+rVV10, optB88-vdW and RPBE are single points on those structures. optB88-vdW is close kin to rev-vdW-DF2, so their agreement shows little, and RPBE has no dispersion, so it binds large fragments too weakly. A star marks what is adsorbed. Each fragment is alone in its cell on a clean face, where a film that grows is crowded and rough. Energies are electronic, with no zero-point energy unless they say so. The slab is Al48Ru36, with its lowest 48 atoms held, in a cell of 1.07 nm² by 27.5 Å, with a dipole correction. Its k-mesh is 2×2 shifted for structures and 3×3 for energies, which are extrapolated from a Gaussian smearing of 0.2 eV. Each energy had a search for lower electronic states. rev-vdW-DF2's also tested for a magnet, and the other methods have spin only where it found one. Free molecules and solids were relaxed in rev-vdW-DF2 too, in cells and meshes of their own, and each method has one cutoff for them and the slab. Atoms count as bonded within 1.22 times the sum of their covalent radii plus 0.1 Å, and hollows of different stacking aren't told apart. Wavenumbers are with the slab held still, so by the reduced mass the stretch of a bond to one of its atoms is too low, by up to about half where that atom is much the lighter.", "search": "The learned potential PET-MAD relaxed 112 starts, which were made by docking it at random sites. It then tried 96 changes to the lowest. Another learned potential relaxed 144 more starts. DFT relaxed 3 of the proposed structures.", "known_errors": ["Against 9 binding energies of H, O and small molecules on Ru, Rh and Ir, derived from measurements, the mean absolute error was 0.33 eV (29% of the mean size) in rev-vdW-DF2, 0.49 (43%) in r²SCAN+rVV10, 0.33 (29%) in optB88-vdW and 0.29 (25%) in RPBE. In rev-vdW-DF2, all of them were too strong. RPBE's error is mostly that of NH₃ and two alkanes, which it binds too weakly or not at all. In rev-vdW-DF2, 7 differences between them of over 0.2 eV (0.61 on average) were 25% off, and 100% had the right sign. So rev-vdW-DF2 missed our pass mark (0.2 eV and 25%, with differences under 50% off and 85% right in sign). Trends between faces are barely tested. No measured case had a halogen, a precursor or a large ligand, or was on Mo or a compound.", "A random 75 early fragments were searched again, about three times as hard and from another seed. In rev-vdW-DF2 that found a state over 0.1 eV lower (3% of a mean formation energy) in 6 of them, by at most 0.8 eV. The larger ones among them had had about 50 to 65 starts on PET-MAD, where later ones have 112."], "formation_energy_eV": {"reaction": "6 CH4(g) → CH3C(CH2)C(CH3)CH3* + 6.5 H2(g)", "rev-vdW-DF2": 3.68, "r²SCAN+rVV10": 4.33, "optB88-vdW": 3.57, "RPBE": 5.54, "range": "1.97 eV, 46% of their mean size (0.76 eV without RPBE)", "signs": "agree"}, "in_rev-vdW-DF2": {"bonded": "C to 1 Al (×2)", "bonds_to_the_slab_Å": {"C1–Al(s)": [2.17], "C9–Al(s)": [2.37]}, "own_bonds_Å": {"C1–C4": 1.43, "C4–C5": 1.5, "C4–C9": 1.42, "C9–C10": 1.52, "C9–C14": 1.52}, "bader_charge_e": -0.9, "bader_charges_e": {"C1": -0.48, "C4": -0.03, "C5": 0.01, "C9": -0.31, "C10": 0.02, "C14": 0.0}, "work_function_eV": {"clean": 3.36, "with_it": 3.11}, "largest_move_of_a_slab_atom_Å": 0.22, "wavenumbers_cm-1": "61 85 88 135 160 188 200 204 212 298 319 331 401 449 476 561 679 710 827 885 929 961 972 982 1001 1034 1137 1168 1277 1329 1336 1357 1398 1404 1413 1419 1427 1443 1455 1483 2881 2889 2904 2935 2940 2950 2982 2984 2993 3003 3058", "structure_Å": "C1 0.00 0.00 2.38; H2 -0.03 1.03 2.75; H3 0.96 -0.49 2.58; C4 -1.19 -0.76 2.63; C5 -2.41 0.04 2.99; H6 -2.54 0.00 4.09; H7 -3.34 -0.35 2.55; H8 -2.31 1.10 2.71; C9 -1.28 -2.17 2.55; C10 -2.52 -2.86 3.11; H11 -3.47 -2.43 2.76; H12 -2.52 -3.92 2.81; H13 -2.51 -2.84 4.22; C14 -0.03 -2.98 2.83; H15 0.17 -3.01 3.92; H16 0.88 -2.57 2.36; H17 -0.15 -4.02 2.50; Al(s) 0.08 0.27 0.22; Al(s) -1.55 -2.19 0.19"}, "run_times": ["a search for a fragment's poses with the learned potential PET-MAD (101 atoms): 904 s on 16 vCPUs (AMD EPYC).", "relaxations with a learned potential, and not DFT (101 atoms): 20 s on one shared H100.", "rev-vdW-DF2 relaxation of a slab, 4 runs (84 to 101 atoms): 28 to 216 s each on 16 vCPUs (AMD EPYC).", "rev-vdW-DF2 single point on a slab, with a search for lower electronic states, 3 runs (84 to 101 atoms): 16 to 310 s each on 16 vCPUs (AMD EPYC).", "r²SCAN+rVV10 single point on a slab, with a search for lower electronic states, 2 runs (84 to 101 atoms): 105 to 183 s each on 16 vCPUs (AMD EPYC).", "optB88-vdW single point on a slab, with a search for lower electronic states, 2 runs (84 to 101 atoms): 30 to 66 s each on 16 vCPUs (AMD EPYC).", "RPBE single point on a slab, with a search for lower electronic states, 2 runs (84 to 101 atoms): 25 to 43 s each on 16 vCPUs (AMD EPYC).", "rev-vdW-DF2 force constants of an adsorbate by finite differences in the DFT code, 3 runs (101 atoms): 604 to 735 s each on 16 vCPUs (AMD EPYC)."]}